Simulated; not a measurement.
{"formula": "YAg2In", "space_group": "Fm-3m", "property": "surface energy and work function", "of": {"face": "(1 0 0)", "terminations": ["2 Ag, with YIn at 1.74 Å beneath it as cut", "YIn, with 2 Ag at 1.74 Å beneath it as cut"]}, "method": {"name": "r²SCAN on a slab", "program": "dft", "known_error": "In our r²SCAN tests, work functions were 0.2 eV too low on average and up to 0.7 (37 faces of 16 crystals), and five elements' mean surface energies within 21% of measurement; compounds' are untested."}, "notes": ["The surface stress is rough: in our test on one face of a metal, it went from 0.8 to 1.9 N/m with the mesh and the thickness.", "The cut breaks 16.6 Ag–In (3.01 Å), 16.6 Y–Ag (3.01 Å), 8.3 Ag–Ag (3.48 Å) and 8.3 Y–In (3.48 Å) bonds per nm², for the two new faces together.", "The slab's two sides differ, so its energy and stress are their means, and any pair of numbers is in the order of the terminations.", "The slab is bare and stoichiometric. A learned potential (PET-OMat) chose its cut and starting positions, from which r²SCAN relaxed it, with its middle held. A reconstruction may have been missed, and no other thickness was tried."], "values": {"mean_surface_energy_J_per_m2": 1.21, "work_function_eV": [4.08, 3.54], "mean_tensile_surface_stress_averaged_over_directions_N_per_m": 1.8, "outer_atoms_move_out_from_slab_middle_A": [{"Ag": -0.04}, {"Y": 0.03, "In": -0.04}]}, "structure": {"cell": {"a": 6.952}, "sites": [["Y", "4a", 0, 0, 0], ["Ag", "8c", 0.25, 0.25, 0.25], ["In", "4b", 0.5, 0.5, 0.5]], "relaxed_in": "r²SCAN", "starting_structure": "a measured one from the Crystallography Open Database", "slab": {"atoms": 20, "thickness_A": 17.4, "surface_cell": {"a": 4.92, "b": 4.92, "gamma": 90.0}}}, "ground_state": {"method": "r²SCAN", "program": "dft", "energy_above_hull_meV_per_atom": 0, "magnetic_order": "none"}, "notes_on_the_results": {"notes": ["Another cut of this face gives 1.2 J/m²."]}, "run_times": {"this_property": ["The learned potential PET-OMat, first guess at the structure, which DFT may not use (4 atoms): 11 s on 4 vCPUs (AMD EPYC).", "The learned potential PET-OMat, screening and relaxations of candidate slabs, 3 runs (at most 112 atoms): from 51 s (1 face) to 74 s (8 faces) on 16 vCPUs, summing to 2.9 min.", "r²SCAN relaxation in a fixed cell, 6 runs (cell with vacuum): from 17 s (16 atoms, 64 k-points, 4 steps) to 93 s (32 atoms, 40 k-points, 6 steps) on 16 vCPUs (AMD EPYC), summing to 4.6 min.", "r²SCAN single point, 8 runs: from 17 s (16 atoms, 121 k-points, cell with vacuum) to 82 s (32 atoms, 77 k-points, cell with vacuum) on 16 vCPUs (AMD EPYC), summing to 5.2 min.", "r²SCAN single point, 3 runs (4 atoms): from 16 s (2,299 k-points) to 27 s (2,376 k-points) on 4 vCPUs (AMD EPYC), summing to 69 s.", "Together these used 3.5 vCPU-hours.", "These runs were for 6 cuts of its faces together."]}}